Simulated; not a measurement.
{"what": "Modifying a surface, as before an etch: added HF, on hydroxylated rutile SnO₂(110), with 4.7 terminal OH and 4.7 bridging OH per nm²", "coverage": "6 HF molecules in the cell, which is 4.7 per nm², or 1 for each (1×1) cell of the unreconstructed face", "series": "The coverage changes, through 1, 2, 4, 6 and 8 in the cell.", "method": "Plane-wave PAW DFT in our DFT code, with a smooth cutoff centred on 570 eV, a Γ-centred 2×2 mesh, a dipole correction, and Gaussian smearing of 0.02 eV, extrapolated to zero. Slabs and gases were relaxed in r²SCAN+rVV10. RPBE, rev-vdW-DF2 and HSE06 are single points on the r²SCAN+rVV10 structures and lattice, and of those only rev-vdW-DF2 has dispersion. The cell keeps the untreated lattice, so a modified layer can be strained. Energies have no zero-point, thermal or spin–orbit terms, and none is a barrier. Each slab's energy had a search for lower electronic states, spin-polarised ones included (a lighter one in HSE06). Each gas is the lowest of a few shapes, in each functional's own lowest spin, which needn't be the measured ground state.", "starting_surface": "Sn₄₈H₂₄O₁₀₈, over 128.8 Å². The slab was cut from the bulk crystal, with 4 trilayers, of which the lowest 2 are held. Water was split on it, at places that were sought with the learned potential PET-MAD and ranked in r²SCAN+rVV10. Its back has the same ending, which is held too. Binding on this face changes with the number of layers. On the bare slab, split water is bound about 0.1 eV (6%) more weakly than with five or six.", "search": "Basin hopping with short anneals, on the learned potentials PET-MAD-XS and PET-MAD-S (1.6), which have no spin, tried 16,044 structures, with the added atoms on the surface, in its bonds and beneath it. The lowest structures with other added elements were also tried here, first on a learned potential. The surface's own atoms could move, but none was added or lost. A structure didn't count if a molecule had come off (but for a hydride that hydrogen bonds hold), if two like added atoms had bonded, if one lay among the held atoms, or if it stood over 6 Å above the starting top. DFT calculated 16 of them and relaxed 8, with PET-MAD-S choosing the optimiser's steps. The lowest in this cell needn't be the real surface's form, nor one that it can reach.", "known_errors": "This surface's values haven't been checked against measurements. On elemental metals, r²SCAN+rVV10 overbound 14 measured adatoms by a mean 12% of their bonds (0.41 eV), and RPBE erred by 5%. Against nine measured enthalpies of reactions among main-group gases, the bare electronic energies were off by a mean 2% (0.16 eV) in r²SCAN+rVV10, 8% in RPBE, 5% in rev-vdW-DF2 and 2% in HSE06. Against four of tungsten's fluorides, which also lack spin–orbit coupling, r²SCAN+rVV10 overbound by a mean 7% (0.9 eV). Removal energies haven't been checked against measurements, and aren't etch rates. They can jump by several eV between coverages, with how well the hole heals. Of about 1,600 whose remaining atoms another calculation also reached, a fifth were over 10% lower with the rest in its lowest known form. RPBE's removal energies can be far below the others'. In one test each on Si, TiN and HfO₂, relaxing the slabs in RPBE at its own volume raised them by 1, 5 and 19% (up to 0.65 eV), which closed under a fifth of that difference. A second search, twice as hard and from another seed, ended over 0.05 eV a cell above or below the first in 3 of 78 plain overlayers, and in 33 of 76 rebuilt layers. Those 33 differed by a median 3% of the mean reaction energy (0.04 eV), and four by over 10%. On the same structures and one k-point, VASP differed from our DFT code by a mean 0.7% in both 173 reaction energies (0.01 eV) and 100 removal energies (0.03 eV).", "lowest_structure_in_r²SCAN+rVV10": "The added atoms lie on the surface, and break none of its back bonds. Still whole: 0 of the 6 HF. Formed, and still on the surface: 6 H₂O.", "reaction_energies_eV (negative is downhill)": [{"reaction": "HF(g) → HF(surface, split or whole)", "mean_from_the_starting_surface": {"r²SCAN+rVV10": -1.1, "RPBE": -0.77, "rev-vdW-DF2": -0.97, "HSE06": -0.96}, "methods_on_its_sign": "they agree", "mean_from_4_to_6_in_the_cell": {"r²SCAN+rVV10": -1.17, "RPBE": -0.88, "rev-vdW-DF2": -1.06, "HSE06": -1.02}}], "taking_off_an_atom": {"about": "The energy to take one atom of the surface into the gas, alone or with ligands from within 5 Å. PET-MAD-S ranked up to 12 unlike atoms that have enough within that reach, mostly with only their own and the nearest others, and DFT relaxed what the easiest of those left behind. That had no further search, so each value is an upper bound on its reaction's energy in this cell. A lone atom was taken from a modified site. Bonds and moves are net changes, since a like atom can drop into the hole. Only these products were tried.", "from_this_surface": [{"leaves_as": "H₂O(g)", "its_unpaired_electrons_in_r²SCAN+rVV10": 0, "energy_eV": {"r²SCAN+rVV10": 0.96, "RPBE": 0.61, "rev-vdW-DF2": 0.91, "HSE06": 0.78}, "methods_on_the_sign": "they agree", "its_ligands": "It had 2 of its 2 ligands already.", "atoms_tried": 12, "largest_move_of_the_rest_Å": 1.05}]}, "the_modified_layer": {"about": "All in r²SCAN+rVV10, as means over each group. For the surface's own atoms, two numbers are the values before and after the modification. Bonds are judged by distance. A back bond joins two of the starting surface's atoms, other than H and terminal groups, and counts as broken once it's 25% longer or another atom has gone into it. ICOHP (more negative for a stronger covalent bond, and not a bond energy) and the bond order ICOBI come from our DFT code's own, still provisional projection, and compare only between bonds of the same elements. Bader's charges are left out where their basins are in doubt. Löwdin's depend on the projection, and show only trends.", "added_atoms": [{"atoms": "6 F, bonded to 1 Sn", "height_over_those_Å": 1.97, "Bader_charge_e": -0.76, "Löwdin_charge_e": -0.54, "F–Sn": {"length_Å": 1.969, "ICOHP_eV": -5.15, "ICOBI": 0.47}}, {"atoms": "6 H, bonded to 1 O", "height_over_those_Å": 0.41, "Bader_charge_e": 0.61, "Löwdin_charge_e": 0.43, "H–O": {"length_Å": 0.967, "ICOHP_eV": -9.23, "ICOBI": 0.79}}], "lowest_and_highest_added_atom_over_the_starting_top_Å": [-0.43, 1.64], "mean_distance_to_the_nearest_like_added_atom_Å": {"F": 3.2, "H": 2.96}, "the_surface's_atoms": [{"atoms": "6 O, bonded to 1 H of the added atoms", "rise_Å": 1.45, "Bader_charge_e": [-1.24, -1.23], "change_of_Löwdin_charge_e": 0.1}, {"atoms": "6 Sn, bonded to 1 F of the added atoms", "rise_Å": 0.0, "Bader_charge_e": [2.6, 2.66], "change_of_Löwdin_charge_e": 0.06, "back_bonds_an_atom": {"before": 5.0, "kept": 5.0}, "kept_back_bonds": {"to": "O", "length_Å": [2.078, 2.067], "ICOHP_eV": [-4.54, -4.64], "ICOBI": [0.476, 0.486]}}], "broken_back_bonds_in_the_cell": 0, "held_by_hydrogen_bonds_alone": {"H₂O": 6}}, "levels_eV": {"about": "The edges are the highest filled and lowest empty levels on the mesh, from the vacuum over the top face. The whole slab's are often states of its untreated back, so the upper half's take only levels with a third or more of their weight above about the starting slab's middle, and can jump by 1 eV or more as a level crosses that share. They are a thin slab's, which may be surface states, and aren't the bulk's ionisation energy or electron affinity.", "edges": {"r²SCAN+rVV10": {"before": {"whole_slab": [-7.49, -5.21], "upper_half": [-7.49, -5.21]}, "after": {"whole_slab": [-7.35, -5.05], "upper_half": [-7.35, -5.05]}}, "HSE06": {"before": {"whole_slab": [-8.39, -5.0], "upper_half": [-8.39, -5.0]}, "after": {"whole_slab": [-8.29, -4.89], "upper_half": [-8.29, -4.89]}}}, "rise_of_the_vacuum_level_over_the_held_atoms'_potential": {"r²SCAN+rVV10": -0.14, "RPBE": -0.13, "rev-vdW-DF2": -0.14, "HSE06": -0.1}}, "other_structures": {"others_that_r²SCAN+rVV10_relaxed_to_within_0.01_to_0.2_eV_a_cell": 2, "some_with_other_sites_or_bonds (which needn't be the next lowest)": [{"r²SCAN+rVV10_energy_above_this_one_eV_a_cell": 0.66, "added_atoms": "6 H bonded to 1 O; 5 F bonded to 1 Sn; 1 F bonded to 2 Sn. Broken bonds of the surface's own: 2."}]}, "structure": {"about": "Relaxed in r²SCAN+rVV10, in Cartesian Å, and without its 126 deepest atoms.", "cell": [[11.709, 0.0, 0.0], [4.018, 10.997, 0.0], [0.0, 0.0, 34.0]], "added": ["H 2.29 3.21 18.54", "H 10.57 8.93 18.35", "H 11.71 1.57 18.29", "H 13.26 10.79 18.28", "H 8.08 7.20 18.28", "H 5.63 5.47 18.18", "F 12.32 4.69 16.48", "F 8.47 10.18 16.48", "F 7.08 1.02 16.48", "F 3.24 6.52 16.48", "F 5.85 8.36 16.48", "F 9.69 2.87 16.48"], "others": ["O 1.63 2.84 17.94", "O 9.80 8.53 17.93", "O 12.47 10.37 17.91", "O 10.93 1.13 17.91", "O 7.29 6.78 17.90", "O 4.83 5.01 17.88", "H 9.32 9.27 17.49", "H 7.94 0.10 17.49", "H 12.93 3.62 17.49", "H 4.25 5.71 17.48", "H 10.43 1.86 17.47", "H 6.78 7.50 17.47", "H 5.07 4.13 16.65", "H 12.88 9.58 16.64", "H 2.33 2.18 16.64", "H 10.25 7.73 16.63", "H 11.44 0.39 16.63", "H 7.66 5.93 16.63", "O 2.64 1.79 15.77", "O 5.27 3.64 15.77", "O 10.51 7.29 15.76", "O 13.13 9.13 15.76", "O 7.90 5.47 15.76", "O 4.04 10.96 15.76", "O 11.82 2.62 14.56", "O 9.20 0.79 14.56", "O 10.60 9.96 14.56", "O 7.98 8.12 14.55", "O 2.73 4.46 14.55", "O 5.36 6.29 14.55", "Sn 3.29 6.46 14.52", "Sn 7.13 0.96 14.51", "Sn 8.53 10.12 14.51", "Sn 12.38 4.63 14.51", "Sn 9.76 2.79 14.51", "Sn 5.91 8.29 14.51", "Sn 3.91 2.79 14.46", "Sn 11.78 8.28 14.45", "Sn 6.53 4.61 14.45", "Sn 14.40 10.11 14.45", "Sn 1.29 0.95 14.44", "Sn 9.15 6.45 14.44", "O 5.08 1.11 14.42", "O 12.94 6.60 14.41", "O 6.48 10.27 14.41", "O 10.33 4.77 14.41", "O 7.70 2.94 14.41", "O 3.86 8.44 14.41", "O 2.59 1.89 13.17", "O 5.20 3.72 13.16", "O 10.45 7.39 13.16", "O 13.07 9.22 13.16", "O 7.83 5.55 13.16", "O 11.67 0.05 13.16"]}, "run_times": ["r²SCAN+rVV10 relaxation of the starting surface in our DFT code, with other functionals' single points (180 atoms): 3,320 s on 16 vCPUs (Intel Xeon).", "r²SCAN+rVV10 relaxations of a gas in our DFT code, with other functionals' single points, 2 runs (2 to 3 atoms): 800 to 1,851 s each on 8 vCPUs (AMD EPYC).", "relaxations with the treatment undone, on the learned potential PET-MAD-S (1.6): 152 s on 16 vCPUs (Intel Xeon).", "HSE06 single points in our DFT code, from r²SCAN+rVV10's states (180 atoms): 2,795 s on 32 vCPUs (AMD EPYC 9755).", "basin hopping on the learned potentials PET-MAD-XS and PET-MAD-S (1.6), 2 runs (192 atoms): 8,143 to 9,152 s each on 16 vCPUs (AMD EPYC).", "r²SCAN+rVV10 relaxations of a coverage's candidates in our DFT code, with other functionals' single points (192 atoms): 5,700 s on 16 vCPUs (Intel Xeon).", "relaxations with a learned potential, and not DFT (192 atoms): 2 s on one shared H100.", "r²SCAN+rVV10 relaxations of the surfaces that products leave behind, in our DFT code, with other functionals' single points (189 atoms): 2,424 s on 16 vCPUs (Intel Xeon).", "HSE06 single points in our DFT code, from r²SCAN+rVV10's states (192 atoms): 104 s on one H100."]}